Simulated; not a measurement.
{"formula": "YSn2Bi", "space_group": "P4/mmm", "property": "orbital make-up of the electronic states", "method": {"name": "r²SCAN+rVV10, with Löwdin's projections of the states", "program": "our DFT code", "known_error": "In our tests on 61 crystals, our DFT code and VASP agreed within 0.05 eV on a centre and 1 point on a share nine times in ten, but another choice of orbitals often changes a share by 10 to 60% of itself, and typically moves a centre by 0.1 eV, or by 0.3 for an early metal's d and 0.7 for a metal's p."}, "notes": ["Our DFT code projects the states on free atoms' orbitals, made orthogonal by Löwdin's method, and our own script averages over energy, so counts and shares are approximate.", "A shell's centre is the mean energy of the middle 80% of its filled states, over all its element's atoms, and its marks are the means around their 10% and 90% points. Its count includes its share of the bonds, so a formally empty shell has one too.", "Energies are from the Fermi level, and states are counted down to −17 eV. A shell may have gaps between its marks, so its centre is a mean and needn't be a level. Weight in a distant band can pull a mark far out, and the centre too.", "Densities of states are of both spins, and are converged to about 5%, except beside narrow peaks and in dips. Those at the Fermi level are averaged over about 0.1 eV, so beside a steep edge they take in its tail.", "The rest of the states lies in shells that aren't named, such as most elements' outer s, or in no orbital, as between the atoms. Most metals' empty p shells aren't projected on, so their neighbours' counts and shares take in part of that weight.", "The d shell of Y is wide enough to take in part of the neighbours' states, so its weight in the filled states and at the Fermi level can be too high.", "These states are calculated without spin–orbit coupling, which would split Bi 6p and Sn 5p."], "structure": {"cell": {"a": 4.586, "c": 5.147}, "sites": [["Y", "1a", 0, 0, 0], ["Sn", "2e", 0, 0.5, 0.5], ["Bi", "1c", 0.5, 0.5, 0]], "relaxed_in": "r²SCAN+rVV10", "starting_structure": "a calculated one from the Alexandria database"}, "values": {"filled_shells": {"Y 4d": {"electrons_per_atom": 2.1, "centre_eV": -2.89, "lower_mark_eV": null, "upper_mark_eV": -0.5}, "Sn 5s": {"electrons_per_atom": 1.6, "centre_eV": -6.98, "lower_mark_eV": -9.5, "upper_mark_eV": -1.8}, "Sn 5p": {"electrons_per_atom": 2.5, "centre_eV": -3.13, "lower_mark_eV": -8.0, "upper_mark_eV": -0.6}, "Bi 6s": {"electrons_per_atom": 1.8, "centre_eV": -11.26, "lower_mark_eV": -12.3, "upper_mark_eV": -5.4}, "Bi 6p": {"electrons_per_atom": 3.2, "centre_eV": -3.2, "lower_mark_eV": -6.8, "upper_mark_eV": -0.9}}, "states_at_the_fermi_level_per_eV_per_atom": 0.42, "mean_states_per_eV_per_atom_in_ranges_from_the_fermi_level": {"−1.5 to 0 eV": 0.49, "−0.3 to 0 eV": 0.46, "0 to 0.3 eV": 0.49, "0 to 1.5 eV": 0.58}, "shares_at_the_fermi_level_percent": {"Sn 5p": 41, "Y 4d": 27, "Bi 6p": 18, "Sn 5s": 7, "Bi 6s": 2, "the rest": 5}, "states_at_the_fermi_level_per_eV_per_atom_of_its_element": {"Y 4d": 0.46, "Sn 5s": 0.057, "Sn 5p": 0.34, "Bi 6s": 0.042, "Bi 6p": 0.3}}, "ground_state": {"method": "r²SCAN+rVV10", "program": "our DFT code", "energy_above_hull_meV_per_atom": 164, "magnetic_order": "none"}, "notes_on_the_results": {"notes": ["Part of Y 4d lies far down, among the s bands, which pull its lower mark down to −8.4 eV, so that isn't given as a value.", "Within 1.5 eV of the Fermi level the density of states, per eV and atom and averaged over about 0.1 eV, is highest (0.78) at the upper end of that range. Within 1.5 eV of the Fermi level it is lowest (0.40) at +0.05 eV."]}, "run_times": {"this_property": ["Our DFT code, r²SCAN+rVV10 single point with density of states (4 atoms, 448 k-points, 2,548-point k-mesh for the density of states): 18 s on 4 vCPUs (AMD EPYC)."]}}